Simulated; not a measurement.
{"formula": "SiSeS", "space_group": "P2_1/c", "property": "electronic permittivity and Born charges", "method": {"name": "HSE06 perturbation theory, with the ions held, on the structure from r²SCAN+rVV10", "program": "dft", "known_error": "In our tests of HSE06 on 19 crystals without moments, the electronic permittivity was typically 2% from the measured one, and at worst 35% too low."}, "notes": ["Those differ slightly, which adds to the error of any difference between the runs, and can by itself fail a check.", "The indices and the reflectance, at normal incidence, hold well below the gap and above the vibrations, and the polarisability is by Clausius and Mossotti's relation. A single permittivity is a mean over directions, and the single index and the reflectance follow from the mean electronic permittivity. The principal indices are listed lowest first, and the birefringence is their spread.", "Tensors have x along a and y in the plane of a and b, and a Born tensor is that of the atom at its site's listed position, with a row for each direction of the field.", "The structure's stability wasn't tested in HSE06.", "The remaining notes are on the crystal's structure and ground state.", "The gap in r²SCAN+rVV10 is typically 20 to 30% too narrow, by our tests."], "values": {"electronic_permittivity": 4.63, "refractive_index": 2.15, "principal_refractive_indices": [1.966, 2.177, 2.302], "birefringence": 0.336, "reflectance_below_the_gap": 0.134, "electronic_polarisability_Å3_per_formula_unit": 9.81, "electronic_permittivity_tensor": [[3.9, 0, -0.21], [0, 4.74, 0], [-0.21, 0, 5.27]], "born_charges_e": [{"site": "Si", "mean": 2.37, "tensor": [[1.43, 0.83, -0.2], [0.87, 2.75, 0.82], [-0.15, -0.49, 2.91]]}, {"site": "Se", "mean": -1.17, "tensor": [[-0.45, 0.33, 0.38], [0.29, -1.18, -0.47], [0.36, -0.45, -1.88]]}, {"site": "S", "mean": -1.2, "tensor": [[-0.98, 0.33, -0.18], [0.4, -1.58, 0.6], [-0.21, 0.22, -1.03]]}]}, "structure": {"cell": {"a": 6.657, "b": 7.685, "c": 6.173, "beta": 108.12}, "sites": [["Si", "4e", 0.1267, 0.1316, 0.1242], ["Se", "4e", 0.2684, 0.129, 0.5122], ["S", "4e", 0.2099, 0.6148, 0.5143]], "relaxed_in": "r²SCAN+rVV10", "starting_structure": "a calculated one, made by putting other elements into a structure from the Materials Project or the Crystallography Open Database and relaxing it with the learned potential PET-OMat"}, "ground_state": {"method": "r²SCAN+rVV10", "program": "dft", "energy_above_hull_meV_per_atom": 5, "magnetic_order": "none"}, "notes_on_the_results": {"notes": ["The field's first k-mesh was too coarse, so HSE06's response is from a finer one.", "Light that passes straight through the layers has indices of 2.177 and 2.290, which differ by 0.112."]}, "run_times": {"this_property": ["HSE06 single point (12 atoms, 8 k-points): 8 s on 16 vCPUs (AMD EPYC).", "HSE06 DFPT permittivity and Born charges with their ground state (12 atoms, 8 k-points): 6.6 min on 16 vCPUs (AMD EPYC).", "r²SCAN DFPT permittivity and Born charges with their ground state (12 atoms, 8 k-points): 68 s on 4 vCPUs (AMD EPYC).", "r²SCAN DFPT permittivity and Born charges with their ground state (12 atoms, 36 k-points, further k-points of its own for the field's response): 16 s on 16 vCPUs (AMD EPYC).", "HSE06 DFPT permittivity and Born charges with their ground state (12 atoms, 36 k-points, further k-points of its own for the field's response): 88 s on 32 vCPUs (AMD EPYC).", "Together these used 2.7 vCPU-hours."]}}